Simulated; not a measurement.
{"formula": "AgCuAlF6", "space_group": "P-31c", "property": "effective masses", "method": {"name": "r²SCAN without spin–orbit coupling or phonons, as the bare bands' conductivity masses, averaged over each edge's carriers at 300 K", "program": "The DFT code and BoltzTraP2 26.3.1", "known_error": "We have no test on magnets or on bands as narrow as its electrons' and holes', whose masses depend strongly on the functional, and whose real carriers often hop as small polarons."}, "notes": ["A carrier's mass is the harmonic mean over directions.", "The distance to the next band is the least at one k-point, among the states within 0.1 eV of the edge.", "The masses are averaged over magnetic domains.", "The moments are held in their order, which a real crystal may have lost at 300 K. Another order, even of nearly the same energy, can halve or double a heavy mass.", "Values are capped at 50 mₑ. A heavier mass is only rough, and the interpolation's noise can make it far too light.", "Coordinates of k are in the reciprocal axes of the conventional cell.", "The remaining notes are on the crystal's structure and ground state.", "r²SCAN can choose the wrong magnetic order, or give one to a crystal that really has none."], "caution": "Some of these results are doubtful; see the notes after them.", "structure": {"cell": {"a": 5.139, "c": 10.279}, "sites": [["Ag", "2b", 0, 0, 0], ["Cu", "2c", "1/3", "2/3", 0.25], ["Al", "2d", "2/3", "1/3", 0.25], ["F", "12i", 0.0309, 0.3867, 0.6506]], "relaxed_in": "r²SCAN", "starting_structure": "a calculated one from the Alexandria database"}, "values": {"electron_mass_mₑ": 26, "electron_masses_by_direction_mₑ": {"in the ab plane": 17, "along c": "over 50"}, "electron_density_of_states_mass_mₑ": 20, "effective_density_of_conduction_states_at_300_K_per_cm3": 2.3e+21, "conduction_bottom_at": "near k = (0.22, 0.22, 0.16)", "distance_to_the_next_conduction_band_of_its_spin_eV": 2.28, "hole_mass_mₑ": 8.0, "hole_masses_by_direction_mₑ": {"in the ab plane": 9.1, "along c": 6.5}, "hole_density_of_states_mass_mₑ": 7.1, "effective_density_of_valence_states_at_300_K_per_cm3": 4.8e+20, "valence_top_at": "Γ", "distance_to_the_next_valence_band_of_its_spin_eV": 0.08}, "ground_state": {"method": "r²SCAN", "program": "dft", "energy_above_hull_meV_per_atom": 50, "magnetic_order": "antiferromagnetic", "kind_of_order_is_decided_in_this_method": false}, "notes_on_the_results": {"notes": ["Electrons, whose edge lies at a point near k = (0.22, 0.22, 0.16): 17.1 mₑ in the ab plane and 3800 along c, with a harmonic mean of 25.7. Their density-of-states mass, with all bands and valleys, is 20.3 mₑ. At the edge's own wavevector, the next band of its spin lies 4.01 eV higher. Among the states within 0.1 eV of the edge, that vertical distance falls to about 2.28 eV.", "The gap of these bands, 0.82 eV, is well under HSE06's, 3.25, but HSE06 can overstate the gaps of such compounds, so either may be the nearer.", "The remaining notes are on the crystal's structure and ground state.", "The magnetic order is undecided, since the lowest states are too close to rank with confidence.", "The gap depends on the order: in r²SCAN and on the same k-points, another state, with a net moment of 1.0 μB per formula unit, has a gap that is 0.11 eV narrower.", "A distortion to a lower symmetry strains the crystal by up to 1.7% and shifts atoms by up to 0.09 Å, which is averaged out in the structure that is given.", "Without a U, the gap in r²SCAN of a compound with moments on an open d shell can be several times too narrow."]}, "run_times": {"this_property": ["r²SCAN single point with band energies, 5 runs (18 atoms, 160 k-points, spin-polarised): from 17 s (bands at 1 k-point) to 73 s (bands at 320 k-points) on 16 vCPUs (AMD EPYC), summing to 4.3 min.", "BoltzTraP2, band interpolation and Boltzmann transport (18 atoms, 12 bands, 220 irreducible k-points): 5 s on 4 vCPUs (Intel Xeon).", "Together these used 69 vCPU-minutes."]}}